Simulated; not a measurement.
{"formula": "VPd5Pt5", "space_group": "P1", "property": "plasma frequency and Fermi velocity", "method": {"name": "r²SCAN", "program": "The DFT code and BoltzTraP2 26.3.1", "known_error": "In our tests on 28 metals, its plasma frequencies missed the measured ones by 13% in the median and were mostly too high, most of all in the magnets Fe and FeSn, at 1.7 and 2.6 times the measured."}, "notes": ["The sums over the Fermi surface are at 300 K, without spin–orbit coupling. The plasma frequency is Drude's, unscreened. All electrons are taken to have one mean free path λ, which isn't calculated. Correlations that make electrons heavier are left out.", "These are the figures of the magnetic order that is given, and can change much with that order.", "The remaining notes are on the crystal's structure and ground state.", "r²SCAN can give a metal moments that are too large, or that the real one lacks, and can choose the wrong order."], "caution": "Some of these results are doubtful; see the notes after them.", "structure": {"cell": {"a": 4.778, "b": 4.783, "c": 7.311, "alpha": 90.04, "beta": 83.82, "gamma": 80.51}, "sites": [["V", "1a", 0, 0, 0], ["Pd", "1a", 0.0984, 0.7998, 0.6374], ["Pd", "1a", 0.1879, 0.6305, 0.2603], ["Pd", "1a", 0.2788, 0.4362, 0.9029], ["Pd", "1a", 0.5534, 0.8901, 0.8177], ["Pd", "1a", 0.7432, 0.532, 0.0812], ["Pt", "1a", 0.3751, 0.2555, 0.5383], ["Pt", "1a", 0.4617, 0.0756, 0.1704], ["Pt", "1a", 0.6438, 0.7128, 0.4494], ["Pt", "1a", 0.8325, 0.3356, 0.7263], ["Pt", "1a", 0.9166, 0.169, 0.352]], "relaxed_in": "r²SCAN", "starting_structure": "a calculated one from the Alexandria database"}, "values": {"plasma_frequency_eV": 3.3, "rms_fermi_velocity_1e5_m_per_s": 2.47, "resistivity_times_mean_free_path_1e-16_ohm_m2": 13.2, "lowest_plasma_frequency_eV": 3.15, "highest_plasma_frequency_eV": 3.52, "resistivity_times_mean_free_path_along_best_axis_1e-16_ohm_m2": 11.8, "resistivity_times_mean_free_path_along_worst_axis_1e-16_ohm_m2": 14.2, "spin_polarisation_of_current_percent": 22}, "ground_state": {"method": "r²SCAN", "program": "dft", "energy_above_hull_meV_per_atom": 45, "magnetic_order": "ferrimagnetic"}, "notes_on_the_results": {"notes": ["The plasma frequency is 3.52 eV at 19° from [1−10], 3.22 at 11° from [110] and 3.15 at 16° from the normal to the ab plane, with a root mean square of 3.30.", "The resistivity times λ is 11.8 × 10⁻¹⁶ Ω m² at 26° from [1−11], 13.7 at 13° from [10−1] and 14.2 at 14° from [111], with a harmonic mean of 13.2.", "The mean plasma frequency is 2.58 eV for the spin of the positive moments and 2.06 eV for the spin of the negative moments, which add in squares. In these sums the two spins have 0.36 and 0.65 states per eV and atom, with root-mean-square velocities of 3.23 and 1.92 × 10⁵ m/s. With one relaxation time, the current's spin polarisation is 22%, in favour of the spin of the positive moments.", "A check of the slopes at some points suggests that the interpolation makes the plasma frequency about 4% too low."]}, "run_times": {"this_property": ["r²SCAN single point with band energies, 58 runs (11 atoms, 576 k-points, spin-polarised): from 80 s (bands at 410 k-points) to 6.2 min (bands at 416 k-points) on 16 vCPUs, summing to 2.6 h.", "BoltzTraP2, band interpolation and Boltzmann transport, 3 runs (11 atoms): from 10 s (20 bands, 242 irreducible k-points) to 29 s (22 bands, 1,756 irreducible k-points) on 4 vCPUs (AMD EPYC), summing to 50 s.", "BoltzTraP2, band interpolation and Boltzmann transport, 2 runs (11 atoms, 22 bands): 64 s (4,915 irreducible k-points) and 11 min (14,138 irreducible k-points) on 32 vCPUs (AMD EPYC).", "Together these used 49 vCPU-hours."]}}